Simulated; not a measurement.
{"formula": "InGa3N4", "space_group": "P3m1", "property": "point defect", "of": {"defect": "Mg on In's site"}, "method": {"name": "DD-RSH-CAM supercell at one k-point, with the atoms held where r²SCAN left them after a search in PBEsol, and corrected for its size", "program": "VASP 6.6.1, with our DFT code for the band gap and the permittivities, and pydefect 0.10.1 for the correction", "known_error": "Four deep acceptors' levels were 0.4 to 1.2 eV deeper than measured."}, "notes": ["Charges from +1 to −1 were calculated, in a supercell of 72 atoms whose images lie 9.8 Å apart. There, at one mean-value k-point, away from Γ, VASP relaxed eight defect structures with PBEsol, and then, with r²SCAN, the best at each charge that the defect held. A relaxation stops, often at its first step in the second functional, once it is predicted to gain under 4 meV more in the first or 8 meV in the second, and that gain is counted. One that runs out of steps may have up to 50 meV left. The size correction (after Kumagai and Oba) uses a static permittivity of 10.8 to 11.2 by axis.", "Only the nearest neighbours are listed, so longer bonds may be left out."], "caution": "Some of these results are doubtful; see the notes after them.", "values": {"host_band_gap_eV": 2.09, "stable_charges": [0, -1], "further_charges_may_be_stable": true, "transition_levels": [{"charges": "0/-1", "above_valence_band_eV": 0.6, "below_conduction_band_eV": 1.48}]}, "structure": {"cell": {"a": 3.267, "c": 10.718}, "sites": [["In", "1a", 0, 0, 0], ["Ga", "1a", 0, 0, 0.4997], ["Ga", "1b", "1/3", "2/3", 0.2605], ["Ga", "1b", "1/3", "2/3", 0.7387], ["N", "1a", 0, 0, 0.2031], ["N", "1a", 0, 0, 0.6814], ["N", "1b", "1/3", "2/3", 0.4422], ["N", "1b", "1/3", "2/3", 0.9181]], "relaxed_in": "r²SCAN", "starting_structure": "a calculated one from the Alexandria database"}, "ground_state": {"method": "r²SCAN", "program": "our DFT code", "energy_above_hull_meV_per_atom": 64, "magnetic_order": "none"}, "notes_on_the_results": {"notes": ["VASP then ran DD-RSH-CAM on three of the defect's structures and on the perfect cell, with the atoms held. Those are the states that were stable in r²SCAN or might become so, and the hybrid hasn't tested any other charge. The valence-band top is the perfect cell's highest level, moved by r²SCAN's step from its k-point to the true top, and the gap of 2.1 eV is DD-RSH-CAM's by our DFT code. DD-RSH-CAM's share of exact exchange falls from 100% at short range to 16% at long range, which is the inverse of the crystal's electronic permittivity, and is half way between at 0.3 Å.", "As the Fermi level rises through the gap, the defect's charge goes from 0 to −1. (0/−1) lies 0.60 eV above the valence-band top and 1.48 eV below the conduction-band bottom. No positive state was found to be stable in the gap (but no starting structure put a second hole into the first one's distortion).", "Counting from the valence-band top, the study from r²SCAN's energies, in HSE06's gap of 1.9 eV, has (0/−1) at 0.37 eV. That puts (0/−1) 1.49 eV below HSE06's conduction-band bottom. That study's energy at a charge of 0 isn't plain r²SCAN's, whose self-interaction tends to spread a carrier. The trapped hole's energy is taken from its orbital, as calculated in the same structure without that carrier.", "At a charge of −1, it has 4 N at 1.98 to 2.12 Å, where In had 4 N at 2.08 to 2.18 Å. At a charge of 0, with one unpaired electron and 38% of the atoms' spin on one N, it has 4 N at 1.97 to 2.08 Å, where In had 4 N at 2.08 to 2.18 Å.", "At a charge of 0, DD-RSH-CAM leaves a force of 0.7 eV/Å, net of any in the perfect cell, on an atom, so that state might gain up to some tenths of an eV by relaxing. With self-interaction taken out, the study in r²SCAN traps a hole 0.37 eV from the valence-band top, at a charge of 0. Methods can differ by half an eV or more on such a carrier, even on one structure.", "These further numbers aren't settled. Another state at a charge of 0 isn't counted, since a carrier has a wide orbital, which in so small a cell gains too much by exchange with itself. If it is counted, then by DD-RSH-CAM's own states, at 0 and −1, (0/−1) lies 0.69 eV above the valence-band top. The energy of so spread a hole depends on the cell. At its one k-point, the perfect crystal's highest filled level lies 0.10 eV below the valence-band top, and the hole gains up to 0.31 eV by exchange with itself.", "The remaining notes are on the crystal's structure and ground state.", "At its size, the gap in r²SCAN is typically 20 to 40% too narrow, by our tests, and can be under half the real one."]}, "run_times": {"this_property": ["Our DFT code, r²SCAN DFPT permittivity and Born charges with their ground state (8 atoms, 225 k-points, 972-point k-mesh for the density and further k-points of its own for the field's response): 67 s on 16 vCPUs (AMD EPYC).", "Our DFT code, RPA@r²SCAN dielectric matrix at one q-point with its ground state (8 atoms, 9 k-points, 889 empty bands, 150 eV screening cutoff): 14 s on 4 vCPUs (AMD EPYC).", "Our DFT code, DD-RSH-CAM single point (8 atoms, 192 k-points): 38 s on 16 vCPUs (AMD EPYC).", "Our DFT code, r²SCAN single point (8 atoms, 144 k-points): 4 s on 4 vCPUs (AMD EPYC).", "Our DFT code, HSE06 single point (8 atoms, 192 k-points): 21 s on 16 vCPUs (AMD EPYC).", "Our DFT code, r²SCAN single point with band energies (8 atoms, 225 k-points, bands at 4 k-points): 5 s on 4 vCPUs (AMD EPYC).", "Our DFT code, r²SCAN DFPT Γ-point phonons, permittivity and Born charges with their ground state (8 atoms, 225 k-points, 972-point k-mesh for the density and further k-points of its own for the field's response): 68 s on 16 vCPUs (AMD EPYC).", "pydefect, finite-size charge corrections, 12 runs: 2 to 3 s each on 4 vCPUs (AMD EPYC), summing to 28 s.", "Its runs, timed or not, include those on the perfect crystal, and the semilocal search for the defect's structures."]}}